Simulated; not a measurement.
{"step": "Al(CH3CH(CH2)CH3)2* + ZrCl4* → Al(CH3CH(CH2)CH3)2Cl* + ZrCl3*", "abbreviations": {"CH3CH(CH2)CH3": "isobutyl, C4H9"}, "face": "D0₂₃-ZrAl₃(110)", "about": "Part of a network of reactions for the thermal atomic layer deposition of ZrAl3 on itself. The slab was cut from the crystal at rev-vdW-DF2's lattice (a = 4.007, c = 17.296 Å), and is 8.6 Å thick, with its lowest 57% of atoms held and Al outermost. In rev-vdW-DF2 it had the lowest surface energy of 26 endings of 5 low-index faces that aren't polar, each in its smallest cell, at chemical potentials midway between those of the film's equilibria with its two neighbouring solids. In rev-vdW-DF2's tests of this slab with Cl, CO and an adatom, a finer k-mesh than the energies' moved an energy of adsorption by up to 0.03 eV (1.9%), a wider cell (where the site was the same) by 0.01 eV (0.7%), and more held layers by 0.05 eV (3.6%), where the percentages are of those energies' mean size. The film is taken to be this form of the crystal, though it may grow in another, or be amorphous.", "method": "Plane-wave PAW DFT in our DFT code. rev-vdW-DF2 made the structures and vibrations, from starts that learned potentials proposed, and r²SCAN+rVV10, optB88-vdW and RPBE are single points on those structures. optB88-vdW is close kin to rev-vdW-DF2, so their agreement shows little, and RPBE has no dispersion, so it binds large fragments too weakly. A star marks what is adsorbed. Each fragment is alone in its cell on a clean face, where a film that grows is crowded and rough. Energies are electronic, with no zero-point energy unless they say so. The slab is Al110Zr30, with its lowest 80 atoms held, in a cell of 2.45 nm² by 27.5 Å, with a dipole correction. Its k-mesh is 2×2 shifted for structures and 2×2 shifted for energies, which are extrapolated from a Gaussian smearing of 0.2 eV. Each energy had a search for lower electronic states. rev-vdW-DF2's also tested for a magnet, and the other methods have spin only where it found one. Wavenumbers are with the slab held still, so by the reduced mass the stretch of a bond to one of its atoms is too low, by up to about half where that atom is much the lighter. Reactants and products are each at their lowest found, and apart, from runs that aren't among those timed here. For a metal complex that any cycle doses, a whole silane, H2, O2, O3 and N2O, that is only among the forms in which it lands from the gas. Atoms count as bonded within 1.22 times the sum of their covalent radii plus 0.1 Å, and hollows of different stacking aren't told apart.", "search": "The learned potential PET-MAD began 18 scans and 40 guesses with the bonds half made, and refined the lowest, which it also tried at 24 other places. Another learned potential climbed from 32 copies of the lowest tops. DFT tried 2 of the lowest paths, and a lower one may exist. Moves between sites and conformers are taken to be faster than the step. One calculator jumped between all these structures, which is the likely cause of any warning on its trajectory's energy.", "known_errors": ["Against 15 barriers of small molecules on Ru, Rh, Ir and NiAl, derived from measurements (three are those of functionals that match molecular beams, one of them RPBE), the mean absolute error was 0.41 eV (46% of the mean size) in rev-vdW-DF2, 0.50 (55%) in r²SCAN+rVV10, 0.35 (39%) in optB88-vdW and 0.16 (18%) in RPBE. On average rev-vdW-DF2 put the 7 from the gas 0.56 eV (77%) too low, the 5 splittings on the surface 0.29 eV (31%) too low and the 3 recombinations 0.28 eV (22%) too high. In rev-vdW-DF2, 29 differences between them of over 0.2 eV (0.87 on average) were 58% off, and 86% had the right sign. So rev-vdW-DF2 missed our pass mark (0.2 eV and 25%, with differences under 50% off and 85% right in sign). RPBE met it. Trends between faces are barely tested. No measured case had a halogen, a precursor or a large ligand, or was on Mo or a silicide.", "In all 26 whole reactions that were checked against tabulated enthalpies (of metal halides, carbonyls and RuO₄), all four methods put the way from the gaseous precursor to the film too far uphill, by a mean 1.6 to 1.9 eV a molecule (47% to 57% of the mean size). Their spread doesn't show this error, and how it's shared among the steps is unknown.", "A random 162 steps were searched again on PET-MAD alone, about three times as hard and from another seed. In rev-vdW-DF2 its top was over 0.1 eV lower (about 14% of a typical barrier) in 24, and that much higher in 11. Only 10 of the lower ones were converged saddles that lead to the products, and those were at most 0.5 eV lower.", "As a test of the program alone, VASP made r²SCAN+rVV10 single points on the same structures for 1099 steps of smaller fragments without spin. Its barriers differed from our DFT code's by a mean 0.004 eV (0.6% of their mean size), and by at most 0.03."], "outcome": "The top is a saddle that was converged on DFT's forces, with a negative curvature along its mode. DFT relaxations from its two sides gave the structures before and after it. Those could stop at 0.05 eV/Å, so either may be a shelf and no true minimum.", "top_above_the_reactants_eV": {"r²SCAN+rVV10": 1.12, "optB88-vdW": 0.99, "RPBE": 1.1}, "reaction_energy_eV": {"rev-vdW-DF2": 0.6, "r²SCAN+rVV10": 0.64, "optB88-vdW": 0.58, "RPBE": 0.59, "range": "0.06 eV, 10% of their mean size (0.06 eV without RPBE)", "signs": "agree"}, "rates": {"about": "By transition-state theory, at kT/h over the highest in free energy of the top and the two sides, with no tunnelling, diffusion or count of equivalent paths. Where two fragments meet, a constant is per site, and is to be multiplied by both coverages. The adsorbate's atoms vibrate harmonically on a rigid slab, with imaginary modes and those under 50 cm⁻¹ raised to that, which understates the entropy of what is loosely bound.", "°C": [200, 300, 400], "forward": {"rev-vdW-DF2_zero_point_change_to_the_top_eV": -0.01, "rev-vdW-DF2_prefactor_over_the_top_at_300_°C_per_s": "3.9e+12", "log10_rate_constant_per_s": {"rev-vdW-DF2": [1.5, 3.5, 4.8], "r²SCAN+rVV10": [0.7, 2.8, 4.3], "optB88-vdW": [2.0, 3.9, 5.2], "RPBE": [0.9, 2.9, 4.4], "range": [1.3, 1.1, 0.9], "range_without_RPBE": [1.3, 1.1, 0.9]}}, "backward": {"rev-vdW-DF2_zero_point_change_to_the_top_eV": -0.02, "rev-vdW-DF2_prefactor_over_the_top_at_300_°C_per_s": "2.1e+12", "log10_rate_constant_per_s": {"rev-vdW-DF2": [7.7, 8.5, 9.1], "r²SCAN+rVV10": [7.4, 8.2, 8.9], "optB88-vdW": [8.1, 8.9, 9.4], "RPBE": [7.0, 7.9, 8.6], "range": [1.1, 1.0, 0.8], "range_without_RPBE": [0.7, 0.7, 0.5]}}}, "in_rev-vdW-DF2": {"apart": {"Al(CH3CH(CH2)CH3)2*": "Al to 3 Al and 1 Zr; C to 1 Al", "ZrCl4*": "Zr to 4 Al and 1 Zr; Cl to 1 Al (×4)", "Al(CH3CH(CH2)CH3)2Cl*": "Al to 3 Al and 1 Zr; C to 1 Al; Cl to 1 Al", "ZrCl3*": "Zr to 4 Al and 1 Zr; Cl to 1 Al (×3)"}, "along_the_path": {"before": {"eV_against_the_top_on_the_structures_mesh": -0.58, "parting_Zr28–Cl32_Å": 2.41, "forming_Al1–Cl32_Å": 4.06, "bonded": "Al to 2 Al and 1 Zr; C to 1 Al; Zr to 5 Al; Cl to 1 Al (×3)"}, "top": {"eV_against_the_top_on_the_structures_mesh": 0.0, "parting_Zr28–Cl32_Å": 3.45, "forming_Al1–Cl32_Å": 3.52, "bonded": "Al to 3 Al and 1 Zr; C to 1 Al; Zr to 5 Al and 1 Zr; Cl to 1 Al (×4)"}, "after": {"eV_against_the_top_on_the_structures_mesh": -0.61, "parting_Zr28–Cl32_Å": 4.98, "forming_Al1–Cl32_Å": 2.42, "bonded": "Al to 4 Al and 1 Zr; C to 1 Al; Zr to 5 Al; Cl to 1 Al (×3)"}}, "at_the_top": {"bonds_to_the_slab_Å": {"Al1–Al(s)": [2.67, 2.86, 3.12], "Al1–Zr(s)": [2.85], "C2–Al(s)": [2.21], "Zr28–Al(s)": [2.83, 2.84, 3.01, 3.06, 3.23], "Zr28–Zr(s)": [3.83], "Cl29–Al(s)": [2.37], "Cl30–Al(s)": [2.43], "Cl31–Al(s)": [2.51], "Cl32–Al(s)": [2.33]}, "own_bonds_Å": {"Al1–C2": 2.25, "C2–C5": 1.54, "C5–C7": 1.53, "C5–C11": 1.53, "Al1–C15": 2.0, "C15–C18": 1.54, "C18–C20": 1.53, "C18–C24": 1.53, "Zr28–Cl29": 2.6, "Zr28–Cl30": 2.56, "Zr28–Cl31": 2.5}, "bader_charge_e": -2.09, "bader_charges_e": {"Al1": 1.11, "C2": -0.87, "C5": 0.07, "C7": 0.02, "C11": 0.02, "C15": -0.66, "C18": 0.08, "C20": 0.02, "C24": 0.01, "Zr28": 1.48, "Cl29": -0.78, "Cl30": -0.77, "Cl31": -0.74, "Cl32": -0.82}, "work_function_eV": {"clean": 4.21, "with_it": 4.31}, "d_band_centre_of_the_bonded_atoms_when_clean_eV": 1.24, "largest_move_of_a_slab_atom_Å": 0.28, "wavenumbers_cm-1": "75i 36 50 52 56 65 66 67 81 91 94 99 105 107 113 115 126 129 144 169 175 190 198 210 225 235 241 245 254 264 289 292 307 345 377 382 401 413 476 517 614 664 797 800 889 891 922 924 939 940 981 994 1044 1049 1139 1141 1152 1157 1179 1181 1284 1288 1298 1300 1345 1348 1363 1365 1372 1386 1424 1425 1434 1436 1446 1446 1450 1451 2797 2827 2831 2894 2898 2917 2920 2927 2938 2953 2957 2976 2981 2984 2990 2992 3000 3018"}}, "notes": ["Whatever has over nine atoms other than H is in a wider cell than the rest. Each energy is taken against its own cell's clean slab.", "Past the top further bonds part, to give Al(CH3CH(CH2)CH3)Cl* + ZrCl3* + CH3CH(CH2)CH3*, so the path doesn't end at the equation's products, and any backward rate follows only from detailed balance."], "run_times": ["a search for a fragment's poses with the learned potential PET-MAD (167 atoms): 1,489 s on 16 vCPUs (AMD EPYC).", "a search for a step's saddles with the learned potential PET-MAD (172 atoms): 5,104 s on 16 vCPUs (Intel Xeon).", "rev-vdW-DF2 search for a saddle and its ends in our DFT code, with the learned potential PET-MAD choosing the steps, 2 runs (172 atoms): 2,423 to 8,531 s each on 16 vCPUs (Intel Xeon).", "rev-vdW-DF2 relaxation of a slab in our DFT code (140 atoms): 65 s on 16 vCPUs (AMD EPYC).", "rev-vdW-DF2 single point on a slab in our DFT code, with a search for lower electronic states, 3 runs (140 to 172 atoms): 54 to 376 s each on 16 vCPUs (AMD EPYC).", "r²SCAN+rVV10 single point on a slab in our DFT code, with a search for lower electronic states, 2 runs (140 to 172 atoms): 300 to 318 s each on 16 vCPUs (Intel Xeon).", "optB88-vdW single point on a slab in our DFT code, with a search for lower electronic states, 2 runs (140 to 172 atoms): 87 to 176 s each on 16 vCPUs (Intel Xeon).", "RPBE single point on a slab in our DFT code, with a search for lower electronic states, 2 runs (140 to 172 atoms): 33 to 82 s each on 16 vCPUs (AMD EPYC, Intel Xeon).", "searches for saddles and their ends with a learned potential, and not DFT (172 atoms): 45 s on one shared H100.", "rev-vdW-DF2 force constants of an adsorbate by finite differences in our DFT code, 6 runs (172 atoms): 1,212 to 5,075 s each on 16 vCPUs (AMD EPYC, Intel Xeon)."]}